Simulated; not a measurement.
{"defect": "a vacancy of O", "passivant": "F", "place": "0.4 Å into the amorphous SiO₂ from interface 1, Si(001) under SiO₂", "stack": "SiO₂ on Si(001) (model 3)", "series": ["the passivants of one O vacancy (at O203, a vacancy of O) in a stack of SiO₂ on Si(001) (model 3), by the passivant", "F at the O vacancy of amorphous SiO₂ in a stack of SiO₂ on Si(001) (model 3), by its depth at interface 1, Si(001) under SiO₂", "F, at the vacancy that O203 leaves in a stack of SiO₂ on Si(001) (model 3), and in stacks of the same bonding, by the channel's share of Ge"], "model": "The clean cell has 208 atoms and is 10.9 × 10.9 Å in the plane. It repeats 18 Å of Si and 12 Å of amorphous SiO₂, with no vacuum. In the plane the Si has r²SCAN's lattice constant (a = 5.444 Å). The film is one small, fully bonded network of about 2.2 g/cm³, which stands in for the glass. The channel's atoms with one, two and three bonds to O number 2, 5 and 2 at interface 1, and 2, 5 and 0 at interface 2. The cell is one of 48 networks that were annealed by switching bonds under a model of springs, with six H atoms on chosen sorts of site. The learned potential PET-MAD relaxed the lowest, and r²SCAN chose among eight for a low energy, a clean gap, a small field in the channel and a usual density. The cell was aged until 47 anneals and pushes with PET-MAD proposed nothing that r²SCAN put 0.01 eV lower. r²SCAN then relaxed its atoms and its period. A real interface has many local structures, and this is only one. The disorder of so small a cell leaves a built-in field of about 0.5 V/nm in the film, in HSE06, which shifts its levels with depth.", "method": "Plane-wave PAW DFT in our DFT code, with waves that fade out about a cutoff of 510 eV and end at 561, the one k-point (¼, ¼, ¼) and 0.01 eV of Gaussian smearing. The meta-GGA r²SCAN and the screened hybrid HSE06 each relaxed all the atoms, at a fixed lattice. The learned potential PET-MAD, which knows no charge, relaxed 46 starts of the bare defect and 50 with the passivant, and proposed their forms. Rough neutral single points, and then the relaxed states' orbitals, suggested which charges could be stable with the Fermi level between about -1.6 and 2.7 eV on HSE06's scale below. No charge past ±4 was tried, nor past ±2 in a cell that differs from the clean one only by an O atom or an added H. r²SCAN relaxed the likeliest forms, and any that were built by rule, with the charge +2, +1 or 0 when bare and +1, 0 or −1 with the passivant. In each charge that the bare defect or the passivated one held, it also relaxed any new form among the lowest two that another learned potential found from those forms and 32 or more distortions. For the bare and the passivated defect that search had two rounds, whose starts and forms are counted together, repeats included. The second had more and other distortions, and handed up to twice as many forms to r²SCAN. HSE06 relaxed the lowest of them, and further starts. Each charge's lowest state was then solved again with a free spin and a search for lower electronic states. A charge counts only if it stays at the defect, and its periodic images are removed by this study's own solution of Komsa and Pasquarello's model for layered dielectrics. The single points are only of the charges that HSE06 holds. So small a cell can't show a shallow level. A layer's band edges are calculated apart, in the same functional on a k-mesh, and lined up by the potential at its inner atoms. They are the bulk material's, and lack a thin layer's confinement, though a monolayer's are those of the lone sheet. A crystal's have r²SCAN's shift from spin–orbit coupling, which nothing else has, and a glass's lie in the tails of its bands. No energy has vibrations or temperature.", "known_errors": "Against 10 measured activation energies of H₂'s reaction with dangling bonds and of the H's loss, with zero-point terms, HSE06 was 0.35 eV off on average (16% of their size). That missed our marks, but beat predicting no change between like cases. The others' mean misses were: HISS 0.36 eV (17%), r²SCAN 0.39 eV (18%). At the Si and Ge of a channel, its barriers counted from H₂ in the gas were on average 0.33 eV too low (21%), and its energies to free an H atom 0.48 eV too high (18%). Some of the measured barriers count from H₂ dissolved in the oxide, which could move that first error by 0.1 eV (6%) either way. Those are all in Si, SiGe, SiC or SiO₂, and no other material's, passivant's or step's energy was checked. r²SCAN's anharmonic X–H stretches were on average 2.6% from 12 measured ones, some of them on free surfaces. That failed our check, as it did no better between like cases than predicting no change. Against 10 measured levels of dangling bonds at Si and SiC under SiO₂, HSE06 was 0.58 eV off on average (28% of the gap). That failed our check, as it did no better between like cases than predicting no change. On Si its +1/0 levels were on average 0.31 eV too low (28%), and its 0/−1 levels 0.13 eV too high (12%). On SiC those of a C adatom over a second-layer C, which may not be the measured centre, were 2.01 eV too high (62%). Against 46 measured levels of main-group defects in bulk crystals, placed in the middle of such stacks' channels, HSE06 gave a value for 43, and was 0.13 eV off on average (7% of the gap). That missed our marks, but beat predicting no change between like cases. Against 24 measured levels of transition metals placed likewise, HSE06 was 0.18 eV off on average (13% of the gap). That passed our check. Against 9 measured levels in insulators, which are less surely assigned, HSE06 gave a value for 7, and was 0.54 eV off on average (8% of the insulator's calculated gap), mostly too low. That missed our marks, but beat predicting no change between like cases. Against 36 measured valence offsets at insulators, HSE06 was 0.73 eV off on average (36% of their size), mostly too low. That missed our marks, but beat predicting no change between like cases. HSE06's isotropic hyperfine couplings were a median of 22% from 9 measured ones. That missed our marks, but beat predicting no change between like cases. This stack's HSE06 barrier for holes from Si into amorphous SiO₂, as a mean over its interfaces, is 0.69 eV (15%) under the median of 4 laboratories' measurements. This stack's HSE06 barrier for electrons from the valence edge of Si into amorphous SiO₂, as a mean over its interfaces, is 0.55 eV (13%) under the median of 2 laboratories' measurements. A 4×4 k-mesh moved r²SCAN's formation energies of seven defects by up to 0.03 eV (about 1%) in a stack on Si that is 12 Å wide, and a Si vacancy's by 0.18 eV (about 5%) in one of 11 Å. The search for forms had one round unless the method says two, and it can miss a lower one, above all in a glass. After one round, a harder search put some charge over 0.1 eV lower in r²SCAN in 18 of 70 random defects, by 0.55 eV on average (19% of those formation energies) and up to 1.3. After two, a third round did so in 8 of 50 others, by 0.47 eV on average (23% of those formation energies) and up to 1.0. A state with fewer than two unpaired electrons had our DFT code's light search for lower electronic states, and its standard one lowered none of 180 such states. In 139 defects, VASP's r²SCAN levels on the same structures differed by 0.02 eV on average (0.8% of the first layer's HSE06 gap). In 73 cases drawn at random, a wider search from another seed found a passivated form over 0.1 eV lower in r²SCAN for 21, by up to 3.44 eV (74% of its binding energy). In 69 cases, VASP's r²SCAN binding energy on the same structures differed by 0.03 eV on average (0.5%).", "notes": ["In HSE06's charge 0 the passivant has left the defect's own atoms, and bonds to Si125.", "In HSE06's charge −1 the passivant has left the defect's own atoms, and bonds to Si125.", "The lone interstitial: In HSE06's charge −1 it brings the new bond Si136–F209.", "Bare: The defect may have further levels in its own layer's wider gap, since a charge whose orbital lies in the bands of Si can't be kept on it here.", "Bare: At a level outside the gap of Si, one of the two charges would in time give its carrier to those bands. It stays at the defect here, since this thin cell's gap is wider or its own atoms hold it.", "With the passivant: In HSE06's charge 0 and −1 the defect's rebonding has left Si103 short of a bond, about 4 Å away and 0.9 Å into the Si from interface 1, Si(001) under SiO₂. In charge 0 an unpaired electron is centred there. A carrier on such an atom counts as staying at the defect, but the place given and the model of the images don't follow it there. ", "With the passivant: The defect may have further levels in its own layer's wider gap, since a charge whose orbital lies in the bands of Si can't be kept on it here.", "With the passivant: In charge 0 it lies 1.4 Å into the amorphous SiO₂ from interface 1, Si(001) under SiO₂.", "With the passivant: In charge −1 it lies 1.5 Å into the amorphous SiO₂ from interface 1, Si(001) under SiO₂.", "Bare: In a separate study of the same states, a cell of twice the area moved HSE06's level +2/+1 by -0.17 eV (15% of the gap) and +1/0 by +0.16 eV (15% of the gap). So the levels aren't converged to better than that."], "conventions": "Edges, levels and orbitals count from each functional's own valence edge of Si, where that layer comes nearest to the bare defect, though a lone interstitial inside that layer counts from the edge at its own place. A built-in field makes that edge vary with depth, which moves any energy that changes the charge. A binding energy is what it takes to remove the passivant, and a reaction energy is negative where passivation gives energy off. An energy at an edge or at mid-gap has the Fermi level there in Si, and each defect in its lowest held charge. Atoms keep their numbers in the clean stack, added ones follow those, and z runs across the layers. Each near atom is at its periodic image nearest the defect, so a bond may cross the cell's edge. An IAO charge is an atom's charge in our DFT code's intrinsic atomic orbitals.", "band_edges_eV": {"HSE06": {"Si": {"valence": 0.0, "conduction": 1.13}, "amorphous SiO₂": {"valence": -3.45, "conduction": 4.02}}, "HISS": {"Si": {"valence": 0.0, "conduction": 1.41}, "amorphous SiO₂": {"valence": -3.95, "conduction": 4.59}}, "TASK": {"Si": {"valence": 0.0, "conduction": 1.0}, "amorphous SiO₂": {"valence": -3.27, "conduction": 5.23}}, "r²SCAN": {"Si": {"valence": 0.0, "conduction": 0.76}, "amorphous SiO₂": {"valence": -2.87, "conduction": 3.49}}, "G₀W₀ from HSE06, in the bulk crystal, on HSE06's scale, with no like correction to the defect's levels": {"known_error": "G₀W₀'s edges aren't shown to be better than the hybrids'. It has no vertex terms or vibrations, its gap of Si is 1.41 eV, or 26% over the 1.12 measured at room temperature, and a start from r²SCAN made seven crystals' gaps 6 to 15% narrower.", "Si": {"valence": -0.55, "conduction": 0.86}}}, "binding_energy_eV": {"against a free F atom": {"with both in charge +1": {"HSE06": 7.44, "HISS": 7.65, "r²SCAN": 7.56}, "with both in charge 0": {"HSE06": 4.44, "HISS": 4.63, "r²SCAN": 4.75}, "at the valence edge": {"HSE06": 4.89, "HISS": 5.29, "r²SCAN": 4.88}, "at mid-gap": {"HSE06": 4.44, "HISS": 4.63, "r²SCAN": 4.75}, "at the conduction edge": {"HSE06": 4.47, "HISS": 4.63, "r²SCAN": 4.75}}, "against interstitial F, as found at one place 5.2 Å into the amorphous SiO₂": {"at the valence edge, where HSE06 gives that the charge −1": {"HSE06": 2.43, "r²SCAN": 1.89}, "at mid-gap, where HSE06 gives that the charge −1": {"HSE06": 1.42, "r²SCAN": 1.38}, "at the conduction edge, where HSE06 gives that the charge −1": {"HSE06": 0.89, "r²SCAN": 1.0}}}, "reaction_energy_at_mid-gap_eV": {"exchanging atoms with F₂ molecules": {"HSE06": -3.66, "HISS": -3.98, "r²SCAN": -3.9}, "from HF, giving off 1/2 H₂": {"HSE06": -0.76, "HISS": -0.94, "r²SCAN": -1.08}}, "effect on the gap of Si": {"bare, it is neutral across the gap; with the passivant, it has a deep level in the gap": ["HSE06", "HISS", "TASK", "r²SCAN"]}, "lowest_held_charges_as_the_Fermi_level_rises_through_that_gap": {"bare": {"HSE06": ["0"], "HISS": ["0"], "TASK": ["0"], "r²SCAN": ["0"]}, "passivated": {"HSE06": ["+1", "0", "−1"], "HISS": ["+1", "0"], "TASK": ["0", "−1"], "r²SCAN": ["+1", "0"]}}, "charge_transition_levels_eV": {"bare": {"+2/0": {"HSE06": -1.14, "HISS": -0.99, "TASK": -1.5, "r²SCAN": -1.34}}, "passivated": {"+1/0": {"HSE06": 0.45, "HISS": 0.66, "TASK": -0.17, "r²SCAN": 0.13}, "0/−1": {"HSE06": 1.09, "HISS": 1.42, "TASK": 0.9, "r²SCAN": 0.83}}}, "agreement_of_the_functionals": {"spread_of_the_binding_energy_at_mid-gap": "0.31 eV, or 7% of HSE06's binding energy", "all_give_the_reaction_with_the_elements_one_sign": true}, "bare_at_mid-gap_in_HSE06": [{"charge": "0", "net_spin_moment_mu_B": 0, "atoms": [{"atom": "Si123", "bonds_angstrom": {"O188": 1.624, "O171": 1.634, "O152": 1.648, "Si95": 2.384}, "bond_angles_degrees": [100.6, 104.1, 106.2, 113.3, 115.8, 117.1], "iao_charge": 1.47, "iao_charge_in_the_clean_stack": 1.83}, {"atom": "Si98", "bonds_angstrom": {"O208": 1.662, "Si95": 2.261, "Si90": 2.351, "Si84": 2.392}, "bond_angles_degrees": [98.7, 105.0, 108.1, 114.1, 114.6, 116.0], "iao_charge": 0.54, "iao_charge_in_the_clean_stack": 1.06}, {"atom": "Si84", "bonds_angstrom": {"Si92": 2.328, "Si76": 2.333, "Si79": 2.372, "Si98": 2.392}, "bond_angles_degrees": [93.3, 97.7, 104.0, 109.4, 112.6, 138.4], "iao_charge": -0.09, "iao_charge_in_the_clean_stack": 0.0}, {"atom": "Si95", "bonds_angstrom": {"Si98": 2.261, "Si103": 2.367, "Si123": 2.384, "Si85": 2.441}, "bond_angles_degrees": [94.0, 98.6, 110.3, 115.9, 118.3, 120.8], "iao_charge": -0.14, "iao_charge_in_the_clean_stack": -0.11}], "distances_across_the_defect_angstrom": {"Si123–Si98": 3.94}, "new_bonds_angstrom": {"Si84–Si98": 2.39, "Si95–Si123": 2.38}, "broken_bonds_angstrom": {"Si84–Si95": 3.77}, "largest_move_of_a_host_atom_angstrom": {"within 5 Å": 1.42, "beyond": 0.38}, "included_correction_for_periodic_images_eV": 0.0}], "passivated_in_HSE06": [{"charge": "+1", "net_spin_moment_mu_B": 0, "atoms": [{"atom": "F209", "bonds_angstrom": {"Si123": 1.71, "Si98": 1.859}, "bond_angles_degrees": [153.9], "iao_charge": -0.46}, {"atom": "Si123", "bonds_angstrom": {"O188": 1.57, "O171": 1.583, "O152": 1.591, "F209": 1.71}, "bond_angles_degrees": [98.4, 104.2, 107.0, 114.0, 114.4, 116.3], "iao_charge": 1.88, "iao_charge_in_the_clean_stack": 1.83}, {"atom": "Si98", "bonds_angstrom": {"O208": 1.623, "F209": 1.859, "Si95": 2.25, "Si90": 2.3}, "bond_angles_degrees": [99.9, 100.1, 105.2, 106.4, 116.3, 125.0], "iao_charge": 0.95, "iao_charge_in_the_clean_stack": 1.06}], "distances_across_the_defect_angstrom": {"Si123–Si98": 3.48}, "new_bonds_angstrom": {"Si98–F209": 1.86, "Si123–F209": 1.71}, "largest_move_of_a_host_atom_angstrom": {"within 5 Å": 0.25, "beyond": 0.06}, "included_correction_for_periodic_images_eV": 0.08}, {"charge": "0", "net_spin_moment_mu_B": 1, "atoms": [{"atom": "F209", "bonds_angstrom": {"Si125": 1.574}, "iao_charge": -0.54}, {"atom": "Si123", "bonds_angstrom": {"O188": 1.615, "O171": 1.646, "O152": 1.659, "Si98": 2.467}, "bond_angles_degrees": [105.8, 106.7, 109.4, 110.7, 111.2, 112.9], "iao_charge": 1.45, "iao_charge_in_the_clean_stack": 1.83}, {"atom": "Si98", "bonds_angstrom": {"O208": 1.686, "Si95": 2.292, "Si90": 2.337, "Si123": 2.467}, "bond_angles_degrees": [98.9, 101.1, 108.9, 110.2, 115.9, 121.6], "iao_charge": 0.47, "iao_charge_in_the_clean_stack": 1.06}, {"atom": "Si103", "bonds_angstrom": {"Si96": 2.284, "Si95": 2.317, "Si105": 2.37}, "bond_angles_degrees": [106.4, 114.0, 118.3], "iao_charge": -0.09, "iao_charge_in_the_clean_stack": -0.19}, {"atom": "Si125", "bonds_angstrom": {"F209": 1.574, "O201": 1.607, "O191": 1.624, "O152": 1.631}, "bond_angles_degrees": [105.9, 106.3, 107.2, 108.9, 113.0, 115.2], "iao_charge": 1.89, "iao_charge_in_the_clean_stack": 1.49}], "distances_across_the_defect_angstrom": {"Si123–Si98": 2.47}, "new_bonds_angstrom": {"Si98–Si123": 2.47, "Si125–F209": 1.57}, "broken_bonds_angstrom": {"Si103–Si125": 3.7}, "largest_move_of_a_host_atom_angstrom": {"within 5 Å": 0.94, "beyond": 0.34}, "hirshfeld_spins": {"Si103": 0.54}, "hyperfine_couplings_MHz": [{"atom": "Si103", "isotope": "Si-29", "isotropic": -255.1, "principal_values": [-398.5, -184.0, -182.9]}, {"atom": "Si87", "isotope": "Si-29", "isotropic": -39.1, "principal_values": [-47.8, -35.6, -34.0]}, {"atom": "Si100", "isotope": "Si-29", "isotropic": -39.0, "principal_values": [-44.9, -36.8, -35.3]}, {"atom": "Si105", "isotope": "Si-29", "isotropic": 25.0, "principal_values": [19.7, 27.0, 28.4]}], "included_correction_for_periodic_images_eV": 0.0, "near_atoms_angstrom": {"O152": [0.04, 0.66, -0.33], "Si123": [-1.17, -0.44, -0.61], "Si125": [1.26, 1.32, 0.53], "O188": [-1.8, -0.77, 0.84], "O171": [-0.55, -1.85, -1.19], "F209": [2.16, 0.14, 1.05], "H109": [2.34, -0.03, -1.23], "O201": [0.75, 2.11, 1.84], "O191": [2.19, 2.38, -0.28], "Si98": [-2.83, 0.45, -2.2], "Si127": [-2.52, -1.81, 1.84], "Si103": [-0.31, 3.05, -2.33], "O173": [2.08, -3.04, 1.28], "Si95": [-1.48, 1.57, -3.67], "O208": [-4.09, 1.45, -1.69], "Si105": [-1.69, 4.32, -0.88], "Si138": [3.66, -2.94, 0.92], "O177": [4.28, -1.6, 1.55], "Si90": [-4.08, -1.14, -3.37], "O108": [-4.89, -1.49, -1.93], "Si96": [1.13, 4.17, -3.71], "O166": [5.33, 0.75, 2.18]}}, {"charge": "−1", "net_spin_moment_mu_B": 0, "atoms": [{"atom": "F209", "bonds_angstrom": {"Si125": 1.578}, "iao_charge": -0.55}, {"atom": "Si123", "bonds_angstrom": {"O188": 1.622, "O171": 1.649, "O152": 1.649, "Si98": 2.491}, "bond_angles_degrees": [104.9, 106.8, 109.4, 109.5, 110.3, 115.6], "iao_charge": 1.44, "iao_charge_in_the_clean_stack": 1.83}, {"atom": "Si98", "bonds_angstrom": {"O208": 1.692, "Si95": 2.289, "Si90": 2.344, "Si123": 2.491}, "bond_angles_degrees": [97.2, 102.1, 110.2, 111.9, 114.8, 120.9], "iao_charge": 0.47, "iao_charge_in_the_clean_stack": 1.06}, {"atom": "Si103", "bonds_angstrom": {"Si96": 2.291, "Si95": 2.323, "Si105": 2.37}, "bond_angles_degrees": [98.6, 105.6, 109.2], "iao_charge": -0.38, "iao_charge_in_the_clean_stack": -0.19}, {"atom": "Si125", "bonds_angstrom": {"F209": 1.578, "O201": 1.616, "O191": 1.622, "O152": 1.625}, "bond_angles_degrees": [105.0, 105.1, 105.5, 106.6, 111.8, 121.7], "iao_charge": 1.88, "iao_charge_in_the_clean_stack": 1.49}], "distances_across_the_defect_angstrom": {"Si123–Si98": 2.49}, "new_bonds_angstrom": {"Si98–Si123": 2.49, "Si125–F209": 1.58}, "broken_bonds_angstrom": {"Si103–Si125": 3.47}, "largest_move_of_a_host_atom_angstrom": {"within 5 Å": 1.03, "beyond": 0.37}, "included_correction_for_periodic_images_eV": 0.0}], "higher_forms_with_the_passivant": {"charge +1": {"HSE06": [{"eV_higher": 0.33, "net_spin_moment_mu_B": 0, "new_bonds_angstrom": {"Si98–Si123": 2.45, "Si125–F209": 1.57}, "broken_bonds_angstrom": {"Si103–Si125": 3.85}}], "r²SCAN": [{"eV_higher": 0.2, "net_spin_moment_mu_B": 0, "new_bonds_angstrom": {"Si98–Si123": 2.45, "Si125–F209": 1.57}, "broken_bonds_angstrom": {"Si103–Si125": 3.79}}, {"eV_higher": 0.31, "net_spin_moment_mu_B": 0, "new_bonds_angstrom": {"Si123–F209": 1.58}}, {"eV_higher": 0.72, "net_spin_moment_mu_B": 0, "new_bonds_angstrom": {"Si84–Si98": 2.37, "Si95–F209": 1.95, "Si123–F209": 1.67}, "broken_bonds_angstrom": {"Si84–Si95": 3.44}}]}, "charge 0": {"r²SCAN": [{"eV_higher": 0.37, "net_spin_moment_mu_B": 1, "new_bonds_angstrom": {"Si123–F209": 1.58}}, {"eV_higher": 0.77, "net_spin_moment_mu_B": 1, "new_bonds_angstrom": {"Si123–F209": 1.59}}, {"eV_higher": 1.06, "net_spin_moment_mu_B": 1, "new_bonds_angstrom": {"Si98–F209": 1.59}}]}, "charge −1": {"r²SCAN": [{"eV_higher": 0.51, "net_spin_moment_mu_B": 0, "new_bonds_angstrom": {"Si123–F209": 1.59}}, {"eV_higher": 0.84, "net_spin_moment_mu_B": 0, "new_bonds_angstrom": {"Si84–Si98": 2.47, "Si123–F209": 1.58}}, {"eV_higher": 0.92, "net_spin_moment_mu_B": 0, "new_bonds_angstrom": {"Si98–Si123": 2.46, "Si123–F209": 1.74}}]}}, "run_times": ["r²SCAN relaxation in our DFT code, 53 runs (207 to 209 atoms): 37 to 833 s each on 16 vCPUs (AMD EPYC, AMD EPYC 9755, Intel Xeon, Intel Xeon 6975P-C, Intel Xeon Platinum 8488C).", "search of the defect's forms with the learned potential PET-MAD, 6 runs (207 to 209 atoms): 210 to 323 s each on 16 vCPUs (AMD EPYC, Intel Xeon).", "r²SCAN single point with a search for lower states in our DFT code, 11 runs (207 to 209 atoms): 67 to 399 s each on 16 vCPUs (AMD EPYC, Intel Xeon, Intel Xeon 6975P-C).", "r²SCAN rough single points on the proposed forms in our DFT code, 13 runs (207 to 209 atoms): 48 to 371 s each on 16 vCPUs (AMD EPYC, Intel Xeon, Intel Xeon 6975P-C, Intel Xeon Platinum 8488C).", "relaxations with a learned potential, and not DFT, 14 runs (207 to 209 atoms): 5 to 13 s each on one shared H100.", "HSE06 relaxation in our DFT code (208 atoms): 17 s on one H200.", "HSE06 single point with a search for lower states in our DFT code (208 atoms): 27 s on one H200.", "HSE06 relaxation in our DFT code, 11 runs (207 to 209 atoms): 261 to 1,580 s each on 16 vCPUs (AMD EPYC, Intel Xeon, Intel Xeon 6975P-C).", "HSE06 single point with a search for lower states in our DFT code, 7 runs (207 to 209 atoms): 700 to 2,327 s each on 16 vCPUs (AMD EPYC, Intel Xeon, Intel Xeon 6975P-C).", "HISS single point with a search for lower states in our DFT code, 6 runs (207 to 208 atoms): 821 to 3,496 s each on 16 vCPUs (Intel Xeon).", "HISS single point with a search for lower states in our DFT code (208 atoms): 50 s on one H200.", "TASK single point with a search for lower states in our DFT code, 7 runs (207 to 208 atoms): 72 to 285 s each on 16 vCPUs (AMD EPYC, Intel Xeon, Intel Xeon 6975P-C)."]}